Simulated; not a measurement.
{"formula": "AgCrP2Se6", "space_group": "C2", "property": "dielectric response", "method": {"name": "r²SCAN+rVV10 finite displacements for the vibrations and the Born charges, by forces and Berry phases, and PBEsol+U (U = 2.8 eV on Cr) perturbation theory for the electronic permittivity, at 0 K, in its magnetic order", "program": "dft", "known_error": "In our tests on magnetic insulators, nearly all with a U, PBEsol's electronic permittivity on its own structures was typically 17% above the measured one (17 crystals, whose mean errors ran from 5 to 40%), and in CrN, where it stood in as it does here, both permittivities were about 35% above those of one measured film, but no tested crystal was made of layers or chains."}, "notes": ["The indices and the reflectance, at normal incidence, hold well below the gap and above the vibrations, and the polarisability is by Clausius and Mossotti's relation. A single permittivity is a mean over directions, and the single index and the reflectance follow from the mean electronic permittivity. The principal indices are listed lowest first, and the birefringence is their spread.", "Tensors have x along a and y in the plane of a and b, and a Born tensor is that of the atom at its site's listed position, with a row for each direction of the field. An element's sites are numbered in the structure's order.", "The listed frequencies are harmonic, at Γ and transverse, with each degenerate set given once. Stability away from Γ wasn't calculated.", "The static permittivity is for a cell that keeps its shape, so it leaves out any part from a piezoelectric strain.", "The remaining notes are on the crystal's structure and ground state.", "Without a U, the gap in r²SCAN+rVV10 of a compound with moments on an open d shell can be several times too narrow.", "r²SCAN+rVV10 can choose the wrong magnetic order, or give one to a crystal that really has none."], "caution": "Some of these results are doubtful; see the notes after them.", "structure": {"cell": {"a": 6.32, "b": 10.955, "c": 7.023, "beta": 106.64}, "sites": [["Ag", "2a", 0, 0, 0], ["Cr", "2a", 0, 0.6656, 0], ["P", "4c", 0.0521, 0.3329, 0.1639], ["Se", "4c", 0.2192, 0.5093, 0.2534], ["Se", "4c", 0.2257, 0.6744, 0.7499], ["Se", "4c", 0.2442, 0.8143, 0.2503]], "relaxed_in": "r²SCAN+rVV10", "starting_structure": "a calculated one from the Materials Project"}, "values": {"static_permittivity": 14.5, "electronic_permittivity": 12.2, "ionic_permittivity": 2.3, "refractive_index": 3.49, "principal_refractive_indices": [2.615, 3.849, 3.87], "birefringence": 1.254, "reflectance_below_the_gap": 0.308, "electronic_polarisability_Å3_per_formula_unit": 43.9, "static_permittivity_tensor": [[18.1, 0, -0.16], [0, 18.1, 0], [-0.16, 0, 7.29]], "electronic_permittivity_tensor": [[14.8, 0, -0.16], [0, 15.0, 0], [-0.16, 0, 6.84]], "born_charges_e": [{"site": "Ag", "mean": 1.37, "tensor": [[1.71, 0, -0.02], [0, 1.71, 0], [0.02, 0, 0.7]]}, {"site": "Cr", "mean": 1.48, "tensor": [[1.71, 0, 0], [0, 1.7, 0], [-0.04, 0, 1.04]]}, {"site": "P", "mean": 1.72, "tensor": [[2.42, -0.84, -0.03], [0.79, 2.43, 0], [-0.04, -0.02, 0.3]]}, {"site": "Se1", "mean": -1.07, "tensor": [[-1.22, 0.32, -0.25], [0.15, -1.56, 0.37], [-0.06, 0.14, -0.43]]}, {"site": "Se2", "mean": -1.03, "tensor": [[-1.68, -0.11, 0.45], [0.06, -1.07, -0.03], [0.16, 0.03, -0.33]]}, {"site": "Se3", "mean": -1.05, "tensor": [[-1.23, -0.16, -0.16], [-0.33, -1.49, -0.42], [-0.04, -0.16, -0.42]]}], "infrared_active_frequencies_cm-1": [43, 52, 54, 80, 80, 105, 121, 121, 126, 133, 134, 141, 145, 147, 158, 167, 168, 207, 235, 235, 255, 313, 428, 430, 432, 432, 495], "permittivity_that_each_adds": [0.11, 0.5, 0.44, 0.0, 0.0, 0.01, 0.05, 0.17, 0.13, 0.0, 0.0, 0.01, 0.08, 0.06, 0.0, 0.01, 0.01, 0.0, 0.17, 0.18, 0.01, 0.02, 0.17, 0.15, 0.02, 0.01, 0.0], "other_optical_frequencies_cm-1": [], "highest_polar_longitudinal_frequency_cm-1": 495}, "ground_state": {"method": "r²SCAN+rVV10", "program": "dft", "energy_above_hull_meV_per_atom": 0, "magnetic_order": "ferromagnetic", "kind_of_order_is_decided_in_this_method": false}, "notes_on_the_results": {"notes": ["Perturbation theory here doesn't take r²SCAN with spin, so the electronic permittivity is PBEsol+U's, on the same structure. HSE06 gave no electronic permittivity. The response to a field didn't converge with the k-points of our usual mesh, and no finer one was run. So PBEsol stood in for HSE06, with a U of 2.8 eV on Cr. In our tests PBEsol+U's value was 8 to 34% above HSE06's in seven magnets, and 81% in one with a narrow gap, so it doesn't compare well with another crystal's in HSE06.", "Light that passes straight through the layers has indices of 3.848 and 3.870, which differ by 0.022.", "For a field straight across the layers the static permittivity is 7.29. Of the 2.30 that the ions add to the mean permittivity, 0.50 comes from the vibration at 52 cm⁻¹ (kinetic energy 71% Ag and 23% Se) and 0.44 from that at 54 cm⁻¹ (71% Ag and 24% Se). The lowest vibration that adds 0.1 or more is at 43 cm⁻¹ (64% Ag and 29% Se), and adds 0.11. The polar vibrations' mean frequency, weighted by what each adds and taken over inverse squares, is 73 cm⁻¹.", "The lowest optical vibration's kinetic energy is 64% Ag and 29% Se, and the highest one's 97% P.", "With so narrow a gap the electronic permittivity can be far off.", "For comparison, the crystal was relaxed again and calculated wholly in PBEsol, with a U of 2.8 eV on Cr, without dispersion forces. Its volume there is the same. Its gap on the k-mesh is then 0.58 eV. That gives a mean electronic permittivity of 12.31 and a static one of 14.9, with the lowest vibration at 41 cm⁻¹. That relaxation, and any run in PBEsol with phonons or Berry phases, count in this record's times, but not in its values.", "A separate calculation in HSE06, on the structure that is given, and free to go on to a finer k-mesh, gave a mean electronic permittivity of 8.05. HSE06 was usually the nearer to measurement in our tests on magnets, so this record's electronic permittivity and indices may be too high by more than its known error says. But with so narrow a gap HSE06's can be far off too.", "The remaining notes are on the crystal's structure and ground state.", "The magnetic order is undecided, since the lowest states are too close to rank with confidence.", "The gap depends on the order: in r²SCAN+rVV10 and on the same k-points, another state, with opposed spins and no net moment, has a gap that is 0.11 eV wider."]}, "run_times": {"this_property": ["r²SCAN+rVV10 finite-difference Γ-point phonons with their ground state (10 atoms, 100 k-points, spin-polarised): 3.5 min on 16 vCPUs (AMD EPYC).", "r²SCAN+rVV10 single point with Berry-phase polarisation, 31 runs (10 atoms, 6×6×6 k-mesh, spin-polarised): 16 to 96 s each on 16 vCPUs, summing to 22 min.", "HSE06 single point (10 atoms, 40 k-points, spin-polarised): 89 s on 16 vCPUs (Intel Xeon).", "HSE06 DFPT permittivity and Born charges with their ground state (10 atoms, 40 k-points, spin-polarised): 2.7 h on 32 vCPUs (Intel Xeon).", "PBEsol+U single point, 3 runs (10 atoms, spin-polarised): from 17 s (45 k-points) to 60 s (180 k-points) on 4 vCPUs, summing to 2.1 min.", "PBEsol+U single point with band energies, 6 runs (10 atoms, 180 k-points, spin-polarised): from 9 s (bands at 17 k-points) to 48 s (bands at 198 k-points) on 16 vCPUs (AMD EPYC), summing to 2.4 min.", "PBEsol+U DFPT permittivity and Born charges with their ground state (10 atoms, 180 k-points, further k-points of its own for the field's response, spin-polarised): 5.3 min on 16 vCPUs (Intel Xeon).", "PBEsol+U relaxation, 2 runs (10 atoms, spin-polarised): 20 s (180 k-points, 2 steps) and 25 s (100 k-points, 8 steps) on 16 vCPUs (AMD EPYC).", "PBEsol+U DFPT Γ-point phonons, permittivity and Born charges with their ground state (10 atoms, 180 k-points, further k-points of its own for the field's response, spin-polarised): 2.6 min on 16 vCPUs (AMD EPYC).", "Together these used 97 vCPU-hours."]}}